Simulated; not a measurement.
{"formula": "SnSb2Se5", "space_group": "P1", "property": "infrared spectrum", "method": {"name": "r²SCAN+rVV10, from the harmonic vibrations at Γ and the Born charges, with the response to a field in r²SCAN", "program": "dft", "known_error": "In our tests of r²SCAN on 200 measured infrared and Raman lines of 41 crystals, half of the frequencies were within 1.6% and nine in ten within 7%, soft ones worst, but no intensity was compared with a measurement."}, "notes": ["By symmetry, the optical modes are 21A, seen in both Raman and infrared spectra.", "Only a few kinds of bond are examined in naming a mode's motion, so it may also stretch others.", "The lines are at their harmonic, transverse frequencies. Stability away from Γ wasn't calculated. Intensities are areas, averaged over directions and for a mole of the formula as it's written. A relative one has the largest as 100. Only the main shares of the kinetic energy are given.", "The values leave out spin–orbit coupling.", "The remaining notes are on the crystal's structure and ground state.", "The gap in r²SCAN+rVV10 is typically 20 to 30% too narrow, by our tests."], "structure": {"cell": {"a": 6.834, "b": 6.534, "c": 7.131, "alpha": 118.77, "beta": 90.09, "gamma": 105.48}, "sites": [["Sn", "1a", 0, 0, 0], ["Sb", "1a", 0.1141, 0.8046, 0.3831], ["Sb", "1a", 0.4956, 0.9847, 0.8125], ["Se", "1a", 0.3415, 0.2327, 0.6982], ["Se", "1a", 0.3703, 0.1663, 0.1869], ["Se", "1a", 0.8129, 0.9282, 0.2848], ["Se", "1a", 0.8602, 0.2983, 0.9513], ["Se", "1a", 0.9429, 0.621, 0.6249]], "relaxed_in": "r²SCAN+rVV10", "starting_structure": "a calculated one from the Alexandria database"}, "values": {"infrared_active_lines": 21, "strongest_line_cm-1": 175, "its_intensity_km_per_mol": 389, "total_intensity_km_per_mol": 1252, "highest_polar_longitudinal_frequency_cm-1": 252, "lines": [{"frequency_cm-1": 36, "symmetry": "A", "relative_intensity": 1, "raman_active": true, "kinetic_energy": "Se 59%, Sb 37%"}, {"frequency_cm-1": 44, "symmetry": "A", "relative_intensity": 0, "raman_active": true, "kinetic_energy": "Se 53%, Sb 34%"}, {"frequency_cm-1": 55, "symmetry": "A", "relative_intensity": 8, "raman_active": true, "kinetic_energy": "Se 69%, Sb 18%"}, {"frequency_cm-1": 60, "symmetry": "A", "relative_intensity": 4, "raman_active": true, "kinetic_energy": "Se 57%, Sb 34%"}, {"frequency_cm-1": 63, "symmetry": "A", "relative_intensity": 1, "raman_active": true, "kinetic_energy": "Se 90%"}, {"frequency_cm-1": 69, "symmetry": "A", "relative_intensity": 3, "raman_active": true, "kinetic_energy": "Se 75%"}, {"frequency_cm-1": 77, "symmetry": "A", "relative_intensity": 3, "raman_active": true, "kinetic_energy": "Se 74%, Sb 23%"}, {"frequency_cm-1": 82, "symmetry": "A", "relative_intensity": 4, "raman_active": true, "kinetic_energy": "Se 55%, Sb 26%, Sn 18%"}, {"frequency_cm-1": 92, "symmetry": "A", "relative_intensity": 4, "raman_active": true, "kinetic_energy": "Se 67%, Sb 25%"}, {"frequency_cm-1": 107, "symmetry": "A", "relative_intensity": 4, "raman_active": true, "kinetic_energy": "Se 46%, Sb 36%, Sn 18%"}, {"frequency_cm-1": 113, "symmetry": "A", "relative_intensity": 2, "raman_active": true, "kinetic_energy": "Se 53%, Sb 32%"}, {"frequency_cm-1": 175, "symmetry": "A", "relative_intensity": 100, "raman_active": true, "kinetic_energy": "Se 66%, Sb 31%", "motion": "stretches Sb–Se"}, {"frequency_cm-1": 181, "symmetry": "A", "relative_intensity": 31, "raman_active": true, "kinetic_energy": "Se 65%, Sb 34%", "motion": "stretches Sb–Se"}, {"frequency_cm-1": 186, "symmetry": "A", "relative_intensity": 15, "raman_active": true, "kinetic_energy": "Se 94%", "motion": "stretches Sn–Se"}, {"frequency_cm-1": 194, "symmetry": "A", "relative_intensity": 57, "raman_active": true, "kinetic_energy": "Se 64%, Sb 26%", "motion": "stretches Sb–Se"}, {"frequency_cm-1": 199, "symmetry": "A", "relative_intensity": 26, "raman_active": true, "kinetic_energy": "Se 65%, Sb 26%", "motion": "stretches Sb–Se"}, {"frequency_cm-1": 218, "symmetry": "A", "relative_intensity": 2, "raman_active": true, "kinetic_energy": "Se 64%, Sb 30%", "motion": "stretches Sb–Se"}, {"frequency_cm-1": 230, "symmetry": "A", "relative_intensity": 10, "raman_active": true, "kinetic_energy": "Se 62%, Sb 21%, Sn 17%", "motion": "stretches Sb–Se and Sn–Se"}, {"frequency_cm-1": 235, "symmetry": "A", "relative_intensity": 20, "raman_active": true, "kinetic_energy": "Se 54%, Sn 33%", "motion": "stretches Sn–Se"}, {"frequency_cm-1": 242, "symmetry": "A", "relative_intensity": 13, "raman_active": true, "kinetic_energy": "Se 58%, Sb 28%", "motion": "stretches Sb–Se"}, {"frequency_cm-1": 247, "symmetry": "A", "relative_intensity": 15, "raman_active": true, "kinetic_energy": "Se 54%, Sn 39%", "motion": "stretches Sn–Se"}]}, "ground_state": {"method": "r²SCAN+rVV10", "program": "dft", "energy_above_hull_meV_per_atom": 107, "magnetic_order": "none"}, "notes_on_the_results": {"notes": ["The Born charges, as means over directions and each element's atoms, are 2.82 for Sn, 2.50 for Sb and −1.56 for Se. A line's dipole needn't follow from the mean Born charges, since their principal values run from 1.47 to 3.79 for Sn, from 0.40 to 4.51 for Sb and from −2.99 to −0.50 for Se."]}, "run_times": {"this_property": ["r²SCAN+rVV10 finite-difference Γ-point phonons with their ground state (8 atoms, 4×4×4 k-mesh): 3.9 min on 16 vCPUs (Intel Xeon).", "r²SCAN DFPT permittivity and Born charges with their ground state (8 atoms, 4×4×4 k-mesh, 6×6×6 k-mesh for the density and further k-points of its own for the field's response): 3.7 min on 16 vCPUs (Intel Xeon).", "Together these used 2.0 vCPU-hours."]}}